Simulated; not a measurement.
{"material": "amorphous Zr₅₈La₄₂ oxide", "nominal_atomic_percent": {"La": 15.05, "O": 64.16, "Zr": 20.79}, "how_its_cells_were_made": "The learned potential PET-MAD-S 1.6 cooled 6 melts of about 101 atoms (starting temperature 3800 to 4400 K) at 85 to 750 K/ps, with its pressure corrected to DFT's, to 45% of their starting temperature, and then to 300 K in a few ps. VASP, in r²SCAN+rVV10 without spin, then relaxed each glass's atoms and volume at 0 K. Springs kept the hot anions from pairing. So fast a quench leaves more disorder than a real glass has, and the composition may really crystallise or unmix.", "cell": "Number 4 of 6. One cell's values scatter about the glass's.", "atoms_in_the_cell": {"La": 14, "O": 63, "Zr": 21}, "structure": {"method": "A learned potential's quench, last relaxed in r²SCAN+rVV10 by our DFT code.", "cubic_cell_side_angstrom": 11.209, "positions_angstrom": {"La": [[3.86, 1.46, 2.53], [6.04, 10.68, 11.12], [2.01, 3.01, 5.85], [2.37, 10.31, 4.93], [6.08, 2.4, 6.26], [2.78, 5.56, 1.43], [9.35, 3.77, 8.53], [1.61, 10.23, 0.34], [7.03, 7.42, 1.59], [5.35, 9.74, 7.16], [7.64, 7.27, 8.82], [7.59, 10.63, 3.57], [10.84, 8.2, 2.78], [1.27, 8.99, 7.87]], "O": [[1.18, 4.91, 10.64], [0.18, 5.34, 8.12], [0.85, 4.92, 5.1], [3.25, 9.05, 6.63], [11.17, 8.15, 0.47], [2.67, 8.31, 3.66], [0.9, 3.97, 1.81], [0.5, 1.38, 1.29], [10.62, 2.92, 3.85], [6.12, 9.42, 2.3], [0.88, 7.58, 5.89], [9.68, 5.71, 1.68], [2.76, 9.47, 9.64], [6.47, 5.23, 8.14], [8.83, 2.92, 1.32], [4.97, 0.02, 9.02], [10.35, 8.17, 9.07], [6.79, 4.59, 1.94], [10.36, 10.78, 7.96], [2.01, 1.18, 10.1], [0.74, 10.29, 2.98], [3.9, 5.54, 10.0], [8.36, 1.82, 7.14], [3.74, 10.7, 1.15], [5.62, 4.63, 5.72], [5.07, 7.66, 8.52], [7.82, 9.81, 8.26], [3.92, 1.57, 6.55], [11.07, 2.34, 7.06], [1.1, 6.37, 2.96], [4.18, 10.6, 3.76], [6.8, 5.92, 10.84], [1.86, 0.26, 7.6], [4.43, 6.81, 4.98], [9.38, 5.65, 10.06], [6.75, 0.02, 5.88], [8.05, 8.72, 10.82], [10.02, 0.51, 5.04], [1.85, 1.4, 4.11], [6.97, 6.42, 3.89], [1.75, 7.11, 9.33], [2.12, 3.1, 8.37], [7.83, 2.25, 4.39], [8.28, 0.3, 10.62], [6.27, 1.09, 1.82], [4.77, 6.75, 2.26], [5.34, 3.04, 3.59], [9.4, 0.36, 2.21], [4.94, 2.86, 8.78], [9.91, 6.43, 4.37], [3.02, 5.61, 6.93], [7.56, 3.48, 10.17], [2.78, 7.99, 0.82], [9.4, 4.36, 6.26], [10.85, 11.02, 10.44], [6.55, 7.68, 6.42], [3.24, 4.88, 3.72], [5.23, 8.53, 0.07], [10.69, 2.49, 10.1], [8.66, 9.42, 5.44], [9.06, 6.95, 6.89], [8.57, 8.5, 3.1], [3.24, 3.08, 0.74]], "Zr": [[8.19, 7.46, 5.06], [3.76, 7.83, 10.13], [5.07, 6.28, 6.8], [4.12, 8.89, 2.26], [10.94, 4.86, 3.12], [11.16, 0.9, 3.27], [7.12, 2.69, 2.59], [2.19, 5.09, 8.75], [9.55, 2.51, 5.53], [8.34, 4.74, 0.45], [3.56, 1.37, 8.59], [0.4, 1.11, 8.63], [9.68, 1.27, 0.4], [5.76, 4.42, 9.75], [5.32, 5.24, 3.75], [2.4, 6.57, 4.75], [10.74, 6.04, 6.3], [8.66, 10.91, 6.73], [9.3, 9.85, 9.76], [1.37, 2.9, 0.11], [11.12, 6.74, 10.3]]}}, "density": {"method": "The volume that VASP's r²SCAN+rVV10 gave after the learned potential's quench.", "known_error": "It was 4% from the measured density (root mean square) in 45 oxide glasses and dense films.", "g_per_cm3": 5.74}, "thermal_conductivity": {"method": "Calculated by the harmonic theory of Allen and Feldman, in r²SCAN+rVV10 without spin, by our plane-wave PAW DFT code. That relaxed the cell's atoms again at its volume, to 0.003 eV/Å, and found its force constants by perturbation theory, at 500 eV and Γ. They were interpolated to 4×4×4 wavevectors, with the long-ranged forces of the Born charges. A mode's diffusivity sums its couplings to the others by the heat flux, and we gave that sum's delta function a Gaussian's standard deviation of 1 meV, which is four spacings of the lower half of the modes. The modes have Bose–Einstein statistics, and the structure is frozen at every temperature. Anharmonicity, the long free paths of sound waves, any electrons' heat and a film's interfaces are left out.", "known_error": "It usually reads low, and it failed its check on films. For about 55 bulk oxide glasses at room temperature, it gave a median 0.8 of the measured value, and 0.65 to 1.1 for eight in ten. About a quarter of those were measured as diffusivities, which we multiplied by our own heat capacities. For 19 oxide and nitride films the median was 0.8 too, but that range was 0.5 to 1.6, and it predicted the changes between one laboratory's films no better than assuming none. In–Zn and In–Ga–Zn oxides read 0.45 to 0.75, and no oxide of Hf or Zr could be checked. Other temperatures are nearly unchecked, and the cold values can be much lower still, as Si₃N₄'s was at 100 K.", "at_300_k_w_per_m_k": 0.819, "along_x_y_and_z_at_300_k_w_per_m_k": [0.814, 0.814, 0.829], "by_temperature_w_per_m_k": {"100 K": 0.415, "150 K": 0.578, "200 K": 0.691, "250 K": 0.767, "300 K": 0.819, "400 K": 0.881, "500 K": 0.914, "600 K": 0.933}}, "dielectric_response": {"method": "Perturbation theory in r²SCAN+rVV10 by our DFT code, on a shifted 2×2×2 mesh, with the ions' part from the harmonic modes at Γ. One soft mode can dominate that part in a cell.", "known_error": "These weren't themselves checked against measurements. In 356 oxide cells both constants were a median 2% above those of a method in VASP, whose static constant erred by about 25% against measured oxides. That one was 1.6 to 1.8 times too high for five of nine films with much La or Zr, and only 0.4 to 0.6 of the four highest measured constants, those of Nb₂O₅, SrTa₂O₆, LaLuO₃ and a bismuth borate.", "electronic_dielectric_constant": 4.43, "static_dielectric_constant": 24.1, "mean_born_charges_e": {"La": 4.21, "O": -2.62, "Zr": 5.06}}, "notes_on_the_results": {"remarks": ["2 of the 6 melts showed Bragg peaks at first, and ended amorphous only when cooled again, faster."]}, "run_times": ["r²SCAN+rVV10 relaxation, perturbation theory with a field and Allen–Feldman sums in our DFT code (98 atoms): 634 s on 16 vCPUs (AMD EPYC)."]}